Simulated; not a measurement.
{"material": "amorphous SiO₂/largely crystalline HfO₂ with an oxide layer of 75% V and 25% Ti", "family": "dipole layers between amorphous silica and largely crystalline hafnia", "design": {"dopant": "V", "codopant": "Ti", "share": 25}, "added_cations_1e14_per_cm2": {"Ti": 1.81, "V": 5.44}, "method": "Learned potentials made this structure. NEP89 quenched the two films, and PET-MAD relaxed them, and then, with every mass set to 25 u, melted the middle of the stack at 5000 K, held it at 3200 K for 4.5 ps, cooled it to 1400 K in 9 ps and then to 100 K, and relaxed it. r²SCAN at 500 eV (PAW, Γ point, dipole correction) then relaxed it for up to 12 steps, towards 0.12 eV/Å. Atoms tagged 0 stayed where the potentials put them, and those tagged 2 moved as one body. The undoped stacks' and crystalline oxides' values were calculated beforehand in the DFT code, with the same PAW files. A threshold shift is the vacuum step of a blank, which is the same stack with a layer of HfO₂, less this stack's.", "check_against_measurements": "This method missed its check: for six elements, differences between mean shifts were 0.32 V off, where 0.25 was allowed and predicting no change gives 0.44. That supports a large change's direction, and not its size. The other quantities are unchecked. Measured with Ti alone, in other stacks: about +0.25 V for 1 nm of its oxide (Maeng et al., Applied Physics Letters 96, 082905, 2010). No measured shift was compared for V.", "limits": "There is no silicon channel, gate metal or fixed charge, and the layer was put at the interface by hand. The potentials have no explicit long-range electrostatics. PET-MAD's energies favour large dipoles more than r²SCAN's do, so it probably exaggerates differences between layers. The slab's free faces can set its gap. The melt's height is fixed by an assumed volume for each oxide, which the added thickness mostly repeats.", "note": "This is one small glass. Its step scatters from glass to glass by 0.6 to 1.2 V, depending on the layer, so only the mean of many is a prediction. A state's shares are as the DFT code divides it among the atoms, and another division would give other shares.", "zero_of_the_shifts": "The blank only adds HfO₂ to HfO₂, which should shift nothing, yet its vacuum step lies 0.26 ± 0.05 V from that of the stack with no layer, for an unknown cause. So the zero of these shifts is unsure by about that much, and those from the blank were mostly more negative than the measured ones. This layer's mean shift is negative from the blank and positive from the stack with no layer, so the calculation doesn't show which way it moves a threshold.", "threshold_shift_of_all_cells_V": {"mean": -0.222, "standard_error": 0.061, "cells": 125, "mean_from_the_stack_with_no_layer": 0.061}, "r2SCAN": {"vacuum_step_hafnia_less_silica_eV": -1.702, "slab_gap_eV": 1.945, "highest_filled_state_shares": {"O": 0.94, "Si": 0.0, "Hf": 0.04, "V": 0.0, "Ti": 0.0}, "lowest_empty_state_shares": {"O": 0.27, "Si": 0.0, "Hf": 0.03, "V": 0.7, "Ti": 0.0}, "threshold_shift_V": 0.306, "largest_force_left_eV_per_angstrom": 0.082, "dopants": {"Ti": {"effective_coordination_number": 4.03, "oxygen_bond_angstrom": 1.848, "share_of_its_oxygens_on_Si": 0.33, "share_of_its_oxygens_on_Hf": 0.44}, "V": {"effective_coordination_number": 4.12, "oxygen_bond_angstrom": 1.744, "share_of_its_oxygens_on_Si": 0.08, "share_of_its_oxygens_on_Hf": 0.76}}, "Si_O_Si_bridges": 44, "oxygens_on_one_Si": 8, "O_O_bonds": 0}, "structure_from_the_learned_potentials": {"cell_angstrom": [10.5, 10.5, 30.0], "elements": "O O Si O Si O O O O O Si Si O O O O O O O Si O O Si O O O O O Si O O O O Si O Si O Si O O Si O O O Si O O O Si O Si Si Si Si Si O O O O O O O O O Si Si Si Si O Si O Si O O O Hf O O O O O O O Hf Hf O O O O O Hf Hf O O O O O O Hf Hf O O Hf O Hf O O Hf Hf O Hf Hf O O Hf O Hf O O Hf O O O O O O Hf O Hf O O Hf O O O Hf O Hf Hf O O Hf Hf O O V O O O O O V O O O O O O O Ti O V O V V O O O Ti V O", "tags": "111011001000011111000100110010101011101010011011010000000011000001111111212212121112222111212211112111111221122112221222212122221122111211222112111111111111111111111111111", "positions_angstrom": [[0.694, 5.251, 11.907], [10.252, 4.263, 9.669], [1.23, 0.704, 9.333], [2.556, 7.418, 8.79], [9.15, 1.661, 12.209], [6.234, 3.166, 12.232], [2.048, 0.667, 7.963], [3.734, 3.728, 6.029], [1.196, 9.664, 9.83], [0.396, 8.59, 7.745], [4.088, 7.032, 8.44], [5.14, 9.681, 6.91], [4.251, 5.845, 7.352], [2.111, 9.884, 12.49], [4.141, 0.069, 10.912], [8.492, 4.741, 11.826], [0.719, 7.219, 10.297], [1.68, 6.267, 15.283], [7.866, 5.01, 7.64], [4.957, 4.532, 6.714], [5.914, 10.472, 8.112], [8.369, 10.385, 9.083], [1.022, 4.642, 8.603], [4.654, 8.32, 7.65], [8.327, 1.794, 10.822], [6.474, 9.255, 10.401], [7.579, 8.41, 7.941], [7.849, 2.363, 8.38], [10.008, 4.291, 11.333], [9.134, 9.117, 5.868], [10.253, 2.844, 12.088], [1.551, 3.405, 7.691], [6.9, 4.328, 9.95], [1.189, 8.236, 9.093], [6.081, 0.352, 12.528], [7.741, 5.417, 16.581], [4.928, 8.299, 12.046], [7.139, 3.821, 8.46], [3.125, 6.436, 11.693], [9.204, 5.132, 5.497], [1.718, 6.064, 10.936], [6.347, 9.361, 5.835], [3.873, 10.435, 6.237], [2.155, 5.084, 9.671], [5.409, 9.761, 11.514], [7.524, 7.031, 5.754], [5.862, 5.744, 11.936], [9.74, 0.156, 12.36], [2.306, 0.413, 6.379], [1.991, 1.446, 10.541], [7.704, 5.474, 6.092], [7.001, 9.549, 8.935], [0.225, 5.644, 5.885], [2.143, 3.384, 6.149], [7.676, 8.526, 6.315], [5.615, 3.677, 7.931], [6.231, 4.824, 5.685], [2.024, 1.841, 5.646], [4.9, 6.792, 9.796], [10.333, 1.458, 9.068], [0.423, 7.21, 5.429], [0.58, 5.734, 7.479], [1.295, 9.807, 5.714], [1.266, 4.502, 5.32], [0.193, 8.676, 6.154], [4.719, 6.803, 11.421], [6.873, 4.502, 11.535], [8.744, 1.405, 9.313], [7.958, 9.304, 14.374], [6.463, 1.837, 13.158], [2.956, 1.557, 13.012], [2.812, 0.626, 11.68], [9.185, 6.914, 22.845], [9.198, 3.064, 18.857], [7.435, 9.667, 24.619], [5.688, 8.378, 24.239], [4.017, 0.567, 21.071], [2.189, 4.394, 22.655], [4.051, 5.383, 21.064], [3.939, 1.984, 24.677], [0.322, 3.204, 21.079], [2.273, 8.134, 17.401], [4.151, 5.758, 16.638], [9.191, 3.136, 24.243], [0.436, 0.55, 23.144], [5.693, 4.386, 22.658], [0.441, 1.984, 24.672], [1.082, 5.733, 20.714], [0.282, 0.385, 20.985], [7.758, 0.785, 21.007], [9.186, 8.379, 24.237], [9.127, 9.576, 20.484], [3.932, 9.669, 24.613], [7.436, 7.227, 24.665], [3.321, 0.282, 18.476], [4.213, 2.942, 17.192], [6.97, 5.634, 20.96], [8.61, 10.423, 18.648], [7.437, 5.795, 23.139], [6.554, 8.365, 15.526], [6.393, 1.69, 18.416], [4.493, 3.013, 20.494], [6.306, 2.26, 16.453], [2.05, 2.153, 19.487], [2.233, 0.219, 20.312], [3.934, 7.229, 24.665], [3.937, 4.424, 24.611], [2.08, 3.927, 20.6], [1.309, 7.133, 19.34], [0.432, 9.67, 24.61], [3.935, 5.798, 23.139], [4.09, 8.878, 18.503], [5.76, 2.005, 14.586], [7.441, 1.982, 24.68], [3.937, 0.55, 23.151], [0.438, 4.425, 24.606], [5.819, 1.389, 20.305], [5.691, 9.637, 22.66], [2.188, 6.917, 22.841], [5.691, 3.133, 24.245], [2.19, 1.665, 22.857], [7.114, 8.425, 17.634], [5.686, 6.911, 22.849], [2.382, 9.078, 15.064], [2.184, 9.64, 22.655], [9.189, 4.39, 22.656], [2.19, 3.136, 24.241], [5.69, 1.662, 22.864], [2.431, 1.743, 17.431], [0.601, 6.028, 17.8], [9.188, 1.665, 22.859], [7.438, 0.548, 23.152], [10.332, 8.249, 19.688], [6.649, 0.085, 16.397], [0.95, 0.014, 17.475], [2.186, 8.381, 24.234], [6.68, 4.218, 16.411], [6.861, 6.933, 19.405], [0.436, 5.8, 23.133], [7.441, 4.423, 24.613], [9.181, 9.64, 22.658], [8.967, 2.678, 20.86], [3.476, 7.396, 15.528], [0.437, 7.229, 24.661], [5.113, 7.467, 14.49], [7.064, 10.126, 18.022], [7.59, 6.658, 15.583], [2.538, 8.722, 19.9], [5.565, 4.854, 18.919], [2.801, 4.748, 18.739], [7.683, 8.296, 20.509], [5.492, 4.459, 20.737], [10.12, 8.123, 13.401], [10.284, 8.165, 16.359], [4.709, 8.625, 16.624], [8.087, 1.843, 13.412], [0.298, 10.383, 14.864], [8.456, 2.159, 16.431], [5.766, 9.975, 19.249], [0.167, 6.288, 16.148], [4.954, 7.329, 19.271], [9.565, 9.552, 13.77], [6.976, 3.129, 20.772], [1.113, 9.242, 16.418], [9.55, 3.147, 17.191], [2.771, 1.107, 15.628], [9.286, 4.761, 16.232], [7.929, 5.893, 18.094], [2.08, 0.296, 14.133], [4.216, 4.604, 17.834], [0.657, 2.742, 16.925]]}, "structure_after_r2SCAN": {"cell_angstrom": [10.5, 10.5, 30.0], "elements": "O O Si O Si O O O O O Si Si O O O O O O O Si O O Si O O O O O Si O O O O Si O Si O Si O O Si O O O Si O O O Si O Si Si Si Si Si O O O O O O O O O Si Si Si Si O Si O Si O O O Hf O O O O O O O Hf Hf O O O O O Hf Hf O O O O O O Hf Hf O O Hf O Hf O O Hf Hf O Hf Hf O O Hf O Hf O O Hf O O O O O O Hf O Hf O O Hf O O O Hf O Hf Hf O O Hf Hf O O V O O O O O V O O O O O O O Ti O V O V V O O O Ti V O", "tags": "111011001000011111000100110010101011101010011011010000000011000001111111212212121112222111212211112111111221122112221222212122221122111211222112111111111111111111111111111", "positions_angstrom": [[0.719, 5.287, 11.911], [10.251, 4.293, 9.664], [1.272, 0.698, 9.356], [2.556, 7.418, 8.79], [9.316, 1.641, 12.178], [6.363, 3.138, 12.336], [2.048, 0.667, 7.963], [3.734, 3.728, 6.029], [1.232, 9.657, 9.85], [0.396, 8.59, 7.745], [4.088, 7.032, 8.44], [5.14, 9.681, 6.91], [4.251, 5.845, 7.352], [2.427, 9.992, 12.586], [4.319, 0.136, 10.9], [8.52, 4.775, 11.826], [0.715, 7.219, 10.29], [2.373, 6.41, 15.378], [7.866, 5.01, 7.64], [4.957, 4.532, 6.714], [5.914, 10.472, 8.112], [8.377, 10.393, 9.016], [1.022, 4.642, 8.603], [4.654, 8.32, 7.65], [8.396, 1.699, 10.846], [6.563, 9.275, 10.438], [7.579, 8.41, 7.941], [7.849, 2.363, 8.38], [10.033, 4.338, 11.323], [9.134, 9.117, 5.868], [10.323, 2.894, 12.038], [1.551, 3.405, 7.691], [6.914, 4.255, 9.979], [1.189, 8.236, 9.093], [6.157, 0.31, 12.667], [8.425, 5.526, 16.658], [4.972, 8.287, 12.05], [7.139, 3.821, 8.46], [3.154, 6.452, 11.661], [9.204, 5.132, 5.497], [1.739, 6.082, 10.924], [6.347, 9.361, 5.835], [3.873, 10.435, 6.237], [2.159, 5.085, 9.668], [5.508, 9.76, 11.568], [7.524, 7.031, 5.754], [5.862, 5.705, 11.924], [10.113, 0.237, 12.359], [2.306, 0.413, 6.379], [2.088, 1.44, 10.537], [7.704, 5.474, 6.092], [7.001, 9.549, 8.935], [0.225, 5.644, 5.885], [2.143, 3.384, 6.149], [7.676, 8.526, 6.315], [5.615, 3.677, 7.931], [6.231, 4.824, 5.685], [2.024, 1.841, 5.646], [4.934, 6.803, 9.78], [10.368, 1.458, 9.118], [0.423, 7.21, 5.429], [0.58, 5.734, 7.479], [1.295, 9.807, 5.714], [1.266, 4.502, 5.32], [0.193, 8.676, 6.154], [4.75, 6.796, 11.398], [6.909, 4.476, 11.56], [8.766, 1.398, 9.301], [8.638, 9.409, 14.461], [6.647, 1.802, 13.245], [3.241, 1.718, 12.944], [3.0, 0.719, 11.664], [9.868, 7.034, 22.938], [9.878, 3.164, 18.919], [8.118, 9.787, 24.712], [6.371, 8.498, 24.332], [4.693, 0.713, 21.155], [2.873, 4.514, 22.748], [4.731, 5.448, 21.163], [4.622, 2.104, 24.771], [1.016, 3.381, 21.165], [2.973, 8.285, 17.478], [4.872, 5.925, 16.716], [9.875, 3.255, 24.336], [1.12, 0.67, 23.238], [6.376, 4.506, 22.752], [1.124, 2.104, 24.765], [1.801, 5.895, 20.784], [0.941, 0.562, 21.066], [8.432, 0.883, 21.103], [9.869, 8.499, 24.331], [9.796, 9.693, 20.588], [4.616, 9.788, 24.706], [8.12, 7.346, 24.759], [4.035, 0.454, 18.547], [4.903, 3.094, 17.266], [7.648, 5.757, 21.036], [9.301, 10.568, 18.746], [8.12, 5.915, 23.232], [7.238, 8.501, 15.614], [7.075, 1.797, 18.471], [5.231, 3.126, 20.484], [6.978, 2.361, 16.51], [2.733, 2.315, 19.559], [2.91, 0.397, 20.373], [4.617, 7.348, 24.758], [4.62, 4.543, 24.704], [2.781, 4.097, 20.674], [2.009, 7.3, 19.414], [1.116, 9.789, 24.703], [4.619, 5.917, 23.232], [4.784, 9.033, 18.591], [6.138, 2.015, 14.757], [8.124, 2.102, 24.773], [4.621, 0.67, 23.244], [1.122, 4.545, 24.7], [6.51, 1.497, 20.374], [6.374, 9.757, 22.754], [2.871, 7.036, 22.934], [6.375, 3.252, 24.339], [2.873, 1.784, 22.95], [7.808, 8.551, 17.74], [6.37, 7.03, 22.942], [3.038, 9.215, 15.126], [2.868, 9.76, 22.748], [9.873, 4.509, 22.749], [2.873, 3.256, 24.334], [6.373, 1.781, 22.957], [3.132, 1.89, 17.488], [1.29, 6.169, 17.895], [9.871, 1.785, 22.952], [8.122, 0.667, 23.245], [11.029, 8.396, 19.791], [7.383, 0.199, 16.471], [1.655, 0.15, 17.572], [2.869, 8.5, 24.328], [7.373, 4.318, 16.462], [7.535, 7.062, 19.471], [1.119, 5.919, 23.226], [8.125, 4.543, 24.707], [9.864, 9.76, 22.752], [9.696, 2.773, 20.933], [4.173, 7.56, 15.592], [1.121, 7.349, 24.754], [5.801, 7.673, 14.534], [7.769, 10.257, 18.106], [8.253, 6.784, 15.684], [3.224, 8.897, 19.966], [6.267, 5.009, 19.003], [3.515, 4.912, 18.81], [8.381, 8.394, 20.61], [6.222, 4.561, 20.829], [10.778, 8.236, 13.451], [10.988, 8.303, 16.46], [5.4, 8.759, 16.709], [8.279, 1.757, 13.406], [0.896, 10.528, 14.938], [9.14, 2.274, 16.473], [6.467, 10.097, 19.338], [0.865, 6.418, 16.239], [5.629, 7.472, 19.352], [10.204, 9.666, 13.796], [7.69, 3.248, 20.876], [1.806, 9.383, 16.499], [10.232, 3.256, 17.252], [3.405, 1.243, 15.679], [9.972, 4.879, 16.327], [8.603, 6.001, 18.173], [2.629, 0.462, 14.202], [4.929, 4.758, 17.906], [1.34, 2.865, 16.989]]}, "run_times": ["melt and quench of 2 cells with the learned potential PET-MAD, 64 runs (171 atoms): 2,806 to 5,474 s each on 4 vCPUs (AMD EPYC, Intel Xeon).", "r²SCAN relaxation, 127 runs (171 atoms): 115 to 875 s each on 16 vCPUs (AMD EPYC, Intel Xeon).", "HSE06 single point, 4 runs (171 atoms): 516 to 1,240 s each on 16 vCPUs (AMD EPYC, Intel Xeon)."]}